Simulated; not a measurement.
{"formula": "GaTaO4", "space_group": "P2/c", "property": "point defect", "of": {"defect": "Ga vacancy"}, "method": {"name": "HSE06 supercell at one k-point, with the atoms relaxed from where r²SCAN left them after a search in PBEsol, and corrected for its size, with r²SCAN's changes of energy in a larger supercell of 192 atoms", "program": "VASP 6.6.1, with our DFT code for the band gap and the permittivities, and pydefect 0.10.1 for the correction", "known_error": "This sort of defect wasn't checked systematically, but donors' levels deeper than 0.1 eV were 0.3 eV from measured ones on average, and anion vacancies' 0.5 eV; those tests had no larger supercell and no relaxation in the hybrid."}, "notes": ["Charges from +3 to −3 were calculated, in a supercell of 96 atoms whose images lie 10.7 Å apart. There, at one mean-value k-point, away from Γ, VASP relaxed 45 defect structures with PBEsol, and then, with r²SCAN, the best at each charge that the defect held. A relaxation stops, often at its first step in the second functional, once it is predicted to gain under 4 meV more in the first or 8 meV in the second, and that gain is counted. One that runs out of steps may have up to 50 meV left. The size correction (after Kumagai and Oba) uses a static permittivity of 19 to 26 by axis.", "At a charge of −1 or above, the vacancy's holes can bond the anions around it in many ways. So further starting structures brought those anions together, or moved one towards the empty site. The most promising new structures, if any, were also relaxed in r²SCAN, and count where it finds them clearly lower. A still lower one isn't ruled out.", "Only the nearest neighbours are listed, so longer bonds may be left out.", "In such a compound of Ta, HSE06's gap may be too wide as well as too narrow, and the levels' depths err with it.", "The remaining notes are on the crystal's structure and ground state.", "In a wide-gap oxide of Ti, V, Nb, Ta, Mo or W, the gap in r²SCAN is typically 0 to 15% below the measured edge of absorption, by our tests."], "caution": "Some of these results are doubtful; see the notes after them.", "structure": {"cell": {"a": 4.595, "b": 5.574, "c": 4.966, "beta": 90.53}, "sites": [["Ga", "2e", 0, 0.1617, 0.25], ["Ta", "2f", 0.5, 0.6797, 0.25], ["O", "4g", 0.229, 0.1139, 0.9206], ["O", "4g", 0.2718, 0.386, 0.4194]], "relaxed_in": "r²SCAN", "starting_structure": "a calculated one from the Materials Cloud three-dimensional crystals database, as copied in the data set Massive Atomic Diversity"}, "values": {"host_band_gap_eV": 5.18, "stable_charges": [2, 0, -1, -3], "further_charges_may_be_stable": true, "transition_levels": [{"charges": "+2/0", "above_valence_band_eV": 1.32, "below_conduction_band_eV": 3.86}, {"charges": "0/-1", "above_valence_band_eV": 1.51, "below_conduction_band_eV": 3.67}, {"charges": "-1/-3", "above_valence_band_eV": 1.58, "below_conduction_band_eV": 3.61}]}, "ground_state": {"method": "r²SCAN", "program": "our DFT code", "energy_above_hull_meV_per_atom": 0, "magnetic_order": "none"}, "notes_on_the_results": {"notes": ["VASP then relaxed the perfect cell and eight of the defect's structures in HSE06, on the same lattice. The perfect cell's atoms moved by up to 0.01 Å, which gained 0.06 eV, and the defect's structures were given the same moves beforehand. The valence-band top is the perfect cell's highest level, moved by r²SCAN's step from its k-point to the true top. The gap of 5.18 eV is HSE06's by our DFT code on r²SCAN's structure, plus the 0.04 eV by which relaxing widened it at the cell's k-point. These values leave out spin–orbit coupling, which hardly changes the ground state's gap.", "With r²SCAN, VASP also relaxed the states that are stable or nearly so in a larger supercell, of 192 atoms whose images lie 13.5 Å apart, and corrected them likewise. That changed their energies by +0.01 eV at +3, +0.14 eV at +2, +0.11 eV at +1, +0.06 eV at −1, +0.05 eV at −2 and +0.11 eV at −3. HSE06 wasn't run in that cell, and its energies at those charges are given the same changes.", "As the Fermi level rises through the gap, the defect's charge goes from +2 to 0, then −1, then −3. (+2/0) lies 1.32 eV above the valence-band top and 3.86 eV below the conduction-band bottom. It takes more than one electron at once, but there the charge +1 lies 0.09 eV higher, so near that a negative U isn't shown. (0/−1) lies 1.51 eV above the valence-band top and 3.67 eV below the conduction-band bottom. (−1/−3) lies 1.58 eV above the valence-band top and 3.61 eV below the conduction-band bottom. It takes more than one electron at once (negative U), and there the charge −2 lies 0.39 eV higher.", "Counting from the valence-band top, the study from r²SCAN's energies, in HSE06's gap of 5.14 eV on r²SCAN's structure, has (+2/+1) at 1.24 eV; (+1/−1) unsettled at 1.38 eV; (−1/−3) at 1.45 eV. Not all of that study's levels are settled.", "At a charge of −3, its 6 nearest O (at first 1.96 to 2.05 Å away) move about 0.15 Å outwards. At a charge of −1, its 6 nearest O (at first 1.96 to 2.05 Å away) move by up to 0.3 Å outwards and 0.1 Å inwards, and two O have formed a bond of 1.44 Å. At a charge of 0, with one unpaired electron and 91% of the atoms' spin on two O, its 6 nearest O (at first 1.96 to 2.05 Å away) move by up to 0.3 Å outwards and 0.1 Å inwards, and two O have formed a bond of 1.30 Å. At a charge of +2, with one unpaired electron and 80% of the atoms' spin on two O, one O atom nearby moves 1.8 Å, into the empty site, and then has 2 O at 1.30 to 1.36 Å.", "At a charge of +3 it can rearrange, but the best such structure that was found misses being stable by 0.18 eV where it comes nearest: one O atom nearby moves 2.5 Å, into the empty site, and then has 3 O at 1.38 to 1.46 Å.", "The defect's own relaxation in HSE06 gained 0.37 eV at +3, 0.07 eV at +2, 0.04 eV at +1, 0.06 eV at 0, 0.02 eV at −1, 0.03 eV at −2 and 0.02 eV at −3.", "The following capture's numbers are only for information, and aren't settled, since one of its two states isn't counted as stable. At a charge of −1 the defect can capture an electron from the conduction-band bottom, which frees 3.22 eV. The atoms then move, by 6.9 amu^½ Å in mass-weighted distance, and give 3.51 eV to phonons, which is more than that, so it gives off no light. Of that relaxation, 0.30 eV is the correction for the cell's size, mostly for the ions' polarisation beyond it. The motion and its forces are only those within the cell. By the forces that set off that motion, the phonons' mean energy is 47 meV, and so the Huang–Rhys factor is 75. The two states' parabolas cross 0.01 eV up, which is the classical barrier to capture without light. Any error in HSE06's gap passes into these energies. This capture is at the level (−1/−2), 1.96 eV above the valence-band top and 3.22 eV below the conduction-band bottom. That isn't among the levels above, since the state at a charge of −2 misses being stable by 0.39 eV where it comes nearest. In that state, with one unpaired electron and 77% of the atoms' spin on one O, its 6 nearest O (at first 1.96 to 2.05 Å away) move about 0.15 Å outwards.", "The study in r²SCAN has these doubts, which the hybrid hasn't tested. With the Fermi level at the valence-band top, Ta on Ga's site and a distant vacancy of Ta together cost 4.2 eV less, so there this vacancy may turn into such a pair."]}, "run_times": {"this_property": ["Our DFT code, r²SCAN single point (12 atoms, 72 k-points): 7 s on 4 vCPUs (Intel Xeon 6975P-C).", "Our DFT code, HSE06 single point with band energies (12 atoms, 48 k-points, bands at 11 k-points): 92 s on 16 vCPUs (AMD EPYC).", "Our DFT code, r²SCAN single point with band energies (12 atoms, 160 k-points, bands at 4 k-points): 10 s on 4 vCPUs (AMD EPYC).", "Our DFT code, r²SCAN DFPT Γ-point phonons, permittivity and Born charges with their ground state (12 atoms, 72 k-points, further k-points of its own for the field's response): 22 s on 16 vCPUs (AMD EPYC).", "pydefect, finite-size charge corrections, 76 runs: 2 to 5 s each on 4 vCPUs, summing to 3.2 min.", "Its runs, timed or not, include those on the perfect crystal, and the semilocal search for the defect's structures."]}}